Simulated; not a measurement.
{"formula": "Ca2CuZn2P3", "space_group": "P6_3/mmc", "property": "point defect", "of": {"defect": "C on P's site", "site": ["P", "4f", "1/3", "2/3", 0.0749]}, "method": {"name": "HSE06 supercell at one k-point, with the atoms held where r²SCAN left them after a search in PBEsol, and corrected for its size", "program": "VASP 6.6.1, with our DFT code for the band gap and the permittivities, and pydefect 0.10.1 for the correction", "known_error": "Only two deep acceptors' levels were checked, which were 0.06 and 0.13 eV deeper than measured."}, "notes": ["Charges from +1 to −1 were calculated, in a supercell of 112 atoms whose images lie 10.6 Å apart. There, at one mean-value k-point, away from Γ, VASP relaxed nine defect structures with PBEsol, and then, with r²SCAN, the best at each charge that the defect held. A relaxation stops, often at its first step in the second functional, once it is predicted to gain under 4 meV more in the first or 8 meV in the second, and that gain is counted. One that runs out of steps may have up to 50 meV left. The size correction (after Kumagai and Oba) uses a static permittivity of 16 to 20 by axis. Of two sites it is on the one that is lowest at a charge of −1, by 1.13 eV in PBEsol. Its other charges were started only there, and on another site its levels may differ.", "Only the nearest neighbours are listed, so longer bonds may be left out.", "A shallow level's depth isn't the hybrid's own, since the model takes its mass and permittivity from the study in r²SCAN."], "caution": "Some of these results are doubtful; see the notes after them.", "structure": {"cell": {"a": 4.015, "c": 21.465}, "sites": [["Ca", "4e", 0, 0, 0.1586], ["Cu", "2c", "1/3", "2/3", 0.25], ["Zn", "4f", "1/3", "2/3", 0.5424], ["P", "2d", "1/3", "2/3", 0.75], ["P", "4f", "1/3", "2/3", 0.0749]], "relaxed_in": "r²SCAN", "starting_structure": "a measured one from the Crystallography Open Database"}, "values": {"host_band_gap_eV": 0.88, "stable_charges": [0, -1], "transition_levels": [{"charges": "0/-1", "above_valence_band_eV": 0.02, "below_conduction_band_eV": 0.87, "kind": "shallow acceptor"}]}, "ground_state": {"method": "r²SCAN", "program": "our DFT code", "energy_above_hull_meV_per_atom": 0, "magnetic_order": "none"}, "notes_on_the_results": {"notes": ["VASP then ran HSE06 on two of the defect's structures and on the perfect cell, with the atoms held. Those are the states that were stable in r²SCAN or might become so, and the hybrid hasn't tested any other charge. The valence-band top is the perfect cell's highest level, moved by r²SCAN's step from its k-point to the true top, and the gap of 0.9 eV is HSE06's by our DFT code.", "As the Fermi level rises through the gap, the defect's charge goes from 0 to −1. (0/−1) is shallow: no deeper state of its hole was found, and a hydrogen-like model with a calculated band mass of 0.37 free-electron masses binds it by roughly 0.016 eV. No positive state was found to be stable in the gap.", "Counting from the valence-band top, the study from r²SCAN's energies, in the same gap, has (0/−1) shallow, about 0.016 eV from the valence-band top by a hydrogen-like model.", "At a charge of −1, it has 4 Zn at 2.09 to 2.32 Å and 3 Ca at 2.77 Å, where P had 4 Zn at 2.42 to 2.52 Å and 3 Ca at 2.93 Å.", "In HSE06 some of the charge is in a band at a charge of 0, so that state is left out.", "These further numbers aren't settled. A state at a charge of 0 isn't counted, since some of the charge is in a band. If it is counted, then by HSE06's own states, at 0 and −1, (0/−1) lies 0.25 eV inside the valence band. The energy of so spread a hole depends on the cell. At its one k-point, the perfect crystal's highest filled level lies 0.44 eV below the valence-band top, and the hole gains up to 0.06 eV by exchange with itself.", "The remaining notes are on the crystal's structure and ground state.", "In r²SCAN, a gap as narrow as this crystal's is often half the real one, or less."]}, "run_times": {"this_property": ["Our DFT code, r²SCAN single point (16 atoms, 72 k-points): 12 s on 4 vCPUs (AMD EPYC).", "Our DFT code, HSE06 single point with band energies (16 atoms, 98 k-points, bands at 1 k-point): 2.2 min on 16 vCPUs (AMD EPYC).", "Our DFT code, r²SCAN single point with band energies (16 atoms, 98 k-points, bands at 4 k-points): 12 s on 4 vCPUs (AMD EPYC).", "Our DFT code, r²SCAN DFPT Γ-point phonons, permittivity and Born charges with their ground state (16 atoms, 162 k-points, further k-points of its own for the field's response): 1.8 min on 16 vCPUs (AMD EPYC).", "pydefect, finite-size charge corrections, 9 runs: 2 to 4 s each on 4 vCPUs, summing to 24 s.", "Its runs, timed or not, include those on the perfect crystal, and the semilocal search for the defect's structures."]}}